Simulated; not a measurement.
{"formula": "GaVO3", "space_group": "Cmcm", "property": "electric field gradients and quadrupole couplings", "method": {"name": "r²SCAN+U (U = 1 eV on V)", "program": "dft", "known_error": "In our tests on 74 crystals, none a known magnet or with a U, 83 quadrupole couplings lay typically 10% from the measured ones, but small ones can be far off, and in four salts with nearly degenerate d orbitals Fe's Mössbauer splittings were mostly 1.6 to 3 times too large."}, "notes": ["The gradients are for atoms at rest. Vzz is the tensor's principal value of largest size. A coupling is the size of eQVzz/h, for the isotope's tabulated quadrupole moment Q (Stone, IAEA, INDC(NDS)-0833, 2021). A site's number counts its element's sites in the structure's order.", "The gradients are those of the magnetic state, whose order, uneven filling of the orbitals or slight distortion can give a site a gradient or an asymmetry that the structure's symmetry forbids. Where it makes a site's atoms differ, the largest is given. An NQR line leaves out the hyperfine field of that order, which would split it.", "The remaining notes are on the crystal's structure and ground state.", "In our tests on oxides, the gap in r²SCAN with a U missed measured ones by 0.5 eV on average, and was about as often too wide as too narrow.", "r²SCAN+U can choose the wrong magnetic order, or give one to a crystal that really has none."], "caution": "Some of these results are doubtful; see the notes after them.", "structure": {"cell": {"a": 3.088, "b": 12.163, "c": 5.375}, "sites": [["Ga", "4c", 0, 0.0618, 0.25], ["V", "4c", 0, 0.3102, 0.25], ["O", "4c", 0, 0.4791, 0.25], ["O", "8f", 0, 0.169, 0.0056]], "relaxed_in": "r²SCAN+U (U = 1 eV on V)", "starting_structure": "a calculated one from the Alexandria database"}, "values": {"sites": {"Ga": {"Vzz_1e21_V_per_m2": 3.29, "asymmetry": 0.21, "Vzz_axis": "along c", "isotope": "69Ga", "quadrupole_coupling_size_MHz": 13.6, "highest_NQR_line_MHz": 6.86}, "V": {"Vzz_1e21_V_per_m2": 4.55, "asymmetry": 0.86, "isotope": "51V", "quadrupole_coupling_size_MHz": 5.73, "highest_NQR_line_MHz": 1.13}, "O1": {"Vzz_1e21_V_per_m2": -10.0, "asymmetry": 0.41, "isotope": "17O", "quadrupole_coupling_size_MHz": 6.21, "highest_NQR_line_MHz": 1.81}, "O2": {"Vzz_1e21_V_per_m2": 4.37, "asymmetry": 0.16, "isotope": "17O", "quadrupole_coupling_size_MHz": 2.7, "highest_NQR_line_MHz": 0.807}}}, "ground_state": {"method": "r²SCAN+U", "program": "dft", "energy_above_hull_meV_per_atom": 74, "magnetic_order": "antiferromagnetic"}, "notes_on_the_results": {"notes": ["By Löwdin's projections, Ga's p orbital along the axis of Vzz holds 0.44 electrons, and the two across it 0.44 each on average. These counts move charge from anions to cations, so they compare only between sites with like neighbours, and to about 0.03 electron. In our tests an imbalance of under 0.2 electron followed the gradient poorly.", "Where the asymmetry is near 1, Vzz's sign and axis say little.", "The remaining notes are on the crystal's structure and ground state.", "The crystal lies 74 meV per atom above another structure of this formula, one from our own calculations in space group C2/c.", "The electrons with a U may settle in several states, and this is the lowest that a search found in this cell."]}, "run_times": {"this_property": ["r²SCAN+U single point with electric field gradients (20 atoms, 210 k-points, spin-polarised): 42 s on 16 vCPUs (AMD EPYC).", "r²SCAN+U single point (20 atoms, 210 k-points, spin-polarised): 61 s on 16 vCPUs (AMD EPYC).", "Together these used 27 vCPU-minutes."]}}